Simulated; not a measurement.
{"formula": "RbTl2MoCl8", "space_group": "P2/m", "property": "orbital make-up of the electronic states", "method": {"name": "r²SCAN+U+rVV10 (U = 2.7 eV on Mo), with Löwdin's projections of the states", "program": "our DFT code", "known_error": "In our tests on eleven compounds of Cr to Ni, VASP's U, which acts on other orbitals than our DFT code's, gave the d states 1 to 9 points more of the valence edge, in one made the lowest empty state another band's, and moved the d states' centre up by up to 0.4 eV and the anion's p down by up to 0.6 in the five where those were compared, while another choice of orbitals often changes a share by 10 to 60% of itself."}, "notes": ["Our DFT code projects the states on free atoms' orbitals, made orthogonal by Löwdin's method, and our own script averages over energy, so counts and shares are approximate.", "A shell's centre is the mean energy of the middle 80% of its filled states, over all its element's atoms, and its marks are the means around their 10% and 90% points. Its count includes its share of the bonds, so a formally empty shell has one too.", "Energies are from the valence-band top, and states are counted down to −17 eV. A shell may have gaps between its marks, so its centre is a mean and needn't be a level. Weight in a distant band can pull a mark far out, and the centre too.", "The U lowers the filled states of the shell that it acts on and raises the empty ones, so these figures depend on its size.", "The shares of the highest filled and the lowest empty state are means over any states that are degenerate with them. Those within 0.3 eV can differ, since a flatter band nearby can outweigh that state.", "The rest of the states lies in shells that aren't named, such as most elements' outer s, or in no orbital, as between the atoms. Most metals' empty p shells aren't projected on, so their neighbours' counts and shares take in part of that weight.", "These states are calculated without spin–orbit coupling, which would split Rb 4p and Tl 6p.", "The remaining notes are on the crystal's structure and ground state.", "r²SCAN+U+rVV10 can choose the wrong magnetic order, or give one to a crystal that really has none."], "caution": "The crystal's structure or ground state is in some doubt; see the notes after the results.", "values": {"filled_shells": {"Rb 4p": {"electrons_per_atom": 6.0, "centre_eV": -9.69, "lower_mark_eV": -9.8, "upper_mark_eV": -9.6}, "Tl 6s": {"electrons_per_atom": 1.6, "centre_eV": -4.23, "lower_mark_eV": -6.3, "upper_mark_eV": -0.3}, "Tl 6p": {"electrons_per_atom": 1.0, "centre_eV": null, "lower_mark_eV": null, "upper_mark_eV": -2.1}, "Mo 4d": {"electrons_per_atom": 4.5, "centre_eV": -3.24, "lower_mark_eV": null, "upper_mark_eV": -0.8}, "Cl 3p": {"electrons_per_atom": 5.4, "centre_eV": -2.72, "lower_mark_eV": -4.5, "upper_mark_eV": -1.5}}, "shares_within_0.3_eV_of_the_valence_band_top_percent": {"Cl 3p": 56, "Tl 6s": 37, "Mo 4d": 4, "Tl 6p": 1, "the rest": 2}, "shares_within_0.3_eV_of_the_conduction_band_bottom_percent": {"Cl 3p": 55, "Tl 6s": 36, "Mo 4d": 6, "the rest": 2}, "shares_of_the_highest_filled_state_percent": {"Cl 3p": 58, "Tl 6s": 36, "Mo 4d": 3, "the rest": 2}, "shares_of_the_lowest_empty_state_percent": {"Cl 3p": 56, "Tl 6s": 41, "Mo 4d": 1, "the rest": 2}}, "structure": {"cell": {"a": 5.891, "b": 8.941, "c": 6.958, "beta": 113.23}, "sites": [["Rb", "1a", 0, 0, 0], ["Tl", "2k", 0, 0.2491, 0.5], ["Mo", "1b", 0, 0.5, 0], ["Cl", "2m", 0.2972, 0, 0.6894], ["Cl", "2n", 0.2405, 0.5, 0.7866], ["Cl", "4o", 0.2585, 0.3065, 0.2325]], "relaxed_in": "r²SCAN+U+rVV10 (U = 2.7 eV on Mo)", "starting_structure": "a calculated one from the Alexandria database"}, "ground_state": {"method": "r²SCAN+U+rVV10", "program": "our DFT code", "energy_above_hull_meV_per_atom": 97, "magnetic_order": "antiferromagnetic"}, "notes_on_the_results": {"notes": ["Part of Tl 6p lies far down, among the s bands, which pull its lower mark down to −15.2 eV, and can pull its centre too, which comes out at −6.39 eV, so neither is given as a value.", "Part of Mo 4d lies far down, among the s bands, which pull its lower mark down to −7.3 eV, so that isn't given as a value.", "The highest energy at which Rb 4p holds most of the states is −9.62 eV, and the next band begins 3.50 eV above that.", "The remaining notes are on the crystal's structure and ground state.", "The electrons with a U may settle in several states, and this is the lowest that a search found in this cell.", "The gap in r²SCAN+U+rVV10 may be too narrow, but a U on Mo or W can also open a gap in a crystal that is really a metal."]}, "run_times": {"this_property": ["Our DFT code, r²SCAN+U+rVV10 single point with density of states (24 atoms, 80 k-points, 324-point k-mesh for the density of states, spin-polarised): 3.1 min on 16 vCPUs (Intel Xeon)."]}}